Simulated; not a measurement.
{"formula": "CoNi5Cu2", "space_group": "I4/mmm", "property": "relaxed structure and formation energy", "method": {"name": "r²SCAN", "program": "dft", "known_error": "On magnetic metals in our tests, it missed measured formation enthalpies by 0.08 eV per atom and volumes by 2% on average. Its competing phases and elements may have used any of our builds. Put on one zero, their energies agreed within 0.13 meV per atom in nine of ten, but about one magnetic run in fifty ended in another state."}, "notes": ["A learned potential took the relaxation's first steps, and DFT finished it. No distortion of lower symmetry was looked for, except any that an order of spins or orbitals brings, so the crystal may be unstable against one.", "The hull is built from a list of measured and predicted phases of these elements, in the same method. Most of those were relaxed by a learned potential and then loosely by DFT, which in a few left the potential's cell as it was.", "In our tests the cohesive energies of 22 transition metals missed by 0.4 eV per atom on average, and a compound carries its elements' errors in proportion.", "The states at the Fermi level are averaged over about 0.1 eV.", "A label such as Ni1 counts that element's sites, in the structure's order.", "The formation energy is relative to ferromagnetic fcc Co (lower in r²SCAN than its usual form), ferromagnetic fcc Ni and fcc Cu.", "Our list of phases has no other structure of this formula, so none was compared.", "r²SCAN puts the magnetic metals Cr, Fe and Co too low in energy beside many of their compounds, so one that has been made can seem unstable, most of all where that element is among its competing phases. In our tests, the formation energies of CoSb, Co₂P, Zr₂Co, HfCo₂, FeGe, FeSi and Cr₃Si lay about 0.1 to 0.2 eV per atom above measured ones, but those of Pt's alloys with Cr or Fe (CrPt₃, FePt, FePt₃ and Fe₃Pt) lay about as far below.", "r²SCAN can give a metal moments that are too large, or that the real one lacks, and can choose the wrong order."], "caution": "Some of these results are doubtful; see the notes after them.", "values": {"formation_energy_eV_per_atom": 0.028, "energy_above_hull_meV_per_atom": 35, "cohesive_energy_eV_per_atom": 4.44, "band_gap_eV": 0.0, "states_at_fermi_level_per_eV_per_atom": 0.61, "unenhanced_sommerfeld_coefficient_mJ_per_K2_per_mol_of_atoms": 1.43, "density_g_per_cm3": 9.23, "volume_Å3_per_atom": 10.79, "magnetic_order": "antiferromagnetic", "kind_of_order_is_decided_in_this_method": false, "net_moment_μB_per_formula_unit": 0.0, "dimensions_of_bonding": 3, "is_polar": false, "nearest_neighbours_Å": {"Co–Ni": 2.43, "Ni–Ni": 2.43, "Cu–Cu": 2.5}, "neighbours": {"Co": "12 Ni (8 at 2.43 and 4 at 2.50 Å) [cuboctahedron]", "Ni1": "8 Ni at 2.43 Å and 4 Co at 2.50 Å [cuboctahedron]", "Ni2": "2 Co at 2.43 Å, 6 Ni (2 at 2.43 and 4 at 2.50 Å) and 4 Cu at 2.51 Å [cuboctahedron]", "Cu": "4 Cu at 2.50 Å and 8 Ni at 2.51 Å [cuboctahedron]"}, "shortest_distances_of_other_pairs_Å": {"Co–Cu": 3.45, "Co–Co": 3.54}, "lowest_mixture_of_other_formulas": [{"formula": "CoNi8", "space_group": "I4/mmm", "share_of_atoms": 0.643, "formation_energy_eV_per_atom": -0.007, "structure_is_from": "Alexandria"}, {"formula": "Cu", "share_of_atoms": 0.25}, {"formula": "CoNi", "space_group": "Pmma", "share_of_atoms": 0.107, "formation_energy_eV_per_atom": -0.024, "structure_is_from": "our own calculations"}], "energy_above_that_mixture_meV_per_atom": 35}, "structure": {"cell": {"a": 3.539, "c": 13.783}, "sites": [["Co", "2a", 0, 0, 0], ["Ni", "2b", 0, 0, 0.5], ["Ni", "8g", 0, 0.5, 0.1206], ["Cu", "4e", 0, 0, 0.2502]], "relaxed_in": "r²SCAN", "before_relaxation": {"source": "a calculated one from the Alexandria database", "space_group": "I4/mmm", "cell": {"a": 3.563, "c": 14.035}, "sites": [["Co", "2a", 0, 0, 0], ["Ni", "2b", 0, 0, 0.5], ["Ni", "8g", 0, 0.5, 0.1211], ["Cu", "4e", 0, 0, 0.2503]]}}, "notes_on_the_results": {"notes": ["The magnetic order is undecided, since the lowest states are too close to rank with confidence."]}, "run_times": {"relaxation_and_ground_state": ["The learned potential PET-OMat, first guess at the structure, which DFT may not use (8 atoms): 11 s on 4 vCPUs (AMD EPYC).", "r²SCAN single point, 10 runs: from 8 s (8 atoms, 100 k-points, spin-polarised) to 33 s (16 atoms, 256 k-points, spin-polarised, light settings) on 4 vCPUs (AMD EPYC), summing to 3.0 min.", "r²SCAN single point, 7 runs (spin-polarised): from 23 s (16 atoms, 256 k-points, light settings) to 2.2 min (32 atoms, 144 k-points, light settings) on 16 vCPUs (AMD EPYC), summing to 6.5 min.", "r²SCAN relaxation, 3 runs (spin-polarised): from 11 s (8 atoms, 512 k-points, 5 steps) to 54 s (16 atoms, 512 k-points, 9 steps) on 16 vCPUs (AMD EPYC), summing to 84 s.", "r²SCAN single point (16 atoms, 256 k-points, spin-polarised, light settings): 3.5 min on 16 vCPUs (AMD EPYC).", "r²SCAN single point with band energies (16 atoms, 512 k-points, bands at 141 k-points, spin-polarised): 39 s on 16 vCPUs (AMD EPYC).", "Together these used 3.4 vCPU-hours."]}}